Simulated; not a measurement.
{"formula": "CsTlW2O8", "space_group": "P-3m1", "property": "refractive index and optical absorption", "method": {"name": "r²SCAN by independent particles, moved to HSE06's gap, without excitons, local fields, phonons or spin–orbit coupling", "program": "dft", "known_error": "In our tests on 54 crystals with direct gaps over 1.2 eV, it missed the refractive index measured below the gap by 3% on average, while Abbe numbers were about a quarter too high, and absorption near the edge was often only half the measured."}, "notes": ["If p, d or f levels of Tl and W form a band edge, spin–orbit coupling mixes them, which can brighten a weak or forbidden transition, though not one that parity forbids.", "The onsets share the error of HSE06's gap. In our tests on 35 oxides of early transition metals to which it gave over 4 eV, HSE06's gap was always wider than the measured one, mostly an edge of absorption, by 1.0 eV on average.", "The remaining notes are on the crystal's structure and ground state.", "In a wide-gap oxide of Ti, V, Nb, Ta, Mo or W, the gap in r²SCAN is typically 0 to 15% below the measured edge of absorption, by our tests."], "structure": {"cell": {"a": 5.98, "c": 8.172}, "sites": [["Cs", "1a", 0, 0, 0], ["Tl", "1b", 0, 0, 0.5], ["W", "2d", "1/3", "2/3", 0.2678], ["O", "2d", "1/3", "2/3", 0.0553], ["O", "6i", 0.1689, 0.8311, 0.3345]], "relaxed_in": "r²SCAN", "starting_structure": "a calculated one from the Open Quantum Materials Database"}, "values": {"refractive_index_at_long_wavelengths": 1.75, "electronic_permittivity": 3.06, "refractive_index_at_589_nm": 1.78, "refractive_index_at_589_nm_by_polarisation": {"across c": 1.77, "along c": 1.8}, "birefringence_at_long_wavelengths": 0.027, "birefringence_at_589_nm": 0.028, "abbe_number": 36, "onset_of_direct_absorption_at_1_per_μm_eV": 5.09, "onset_above_band_gap_eV": 0.2, "onset_of_direct_absorption_at_10_per_μm_eV": 5.65, "direct_absorption_at_589_nm_per_μm": 0, "efficiency_of_an_ideal_solar_cell_0.5_μm_thick_by_direct_absorption_percent": 0.0}, "ground_state": {"method": "r²SCAN", "program": "dft", "energy_above_hull_meV_per_atom": 66, "magnetic_order": "none"}, "notes_on_the_results": {"notes": ["Every transition is moved up by 1.09 eV, which makes the least direct gap 4.89 eV, as in HSE06. That is also its band gap.", "The transition across r²SCAN's least direct gap, at A, is forbidden or nearly so: its Kane energy 2|p|²/m is under 0.01 eV. The first transition at that point whose mean Kane energy is 1 eV or more lies 2.04 eV higher.", "The polarisations' onsets lie close together: their spread, from where one reaches 1 per μm to where all do, is 0.05 eV.", "Up to 12 eV, the mean ε₂, smoothed by 0.1 eV, has 5 peaks, of which the lowest in energy and the most prominent are 0.95 at 5.7 eV, 5.9 at 7.3 eV, 6.5 at 9.0 eV and 3.4 at 11.1 eV."]}, "run_times": {"this_property": ["HSE06 single point with band energies (12 atoms, 36 k-points, bands at 5 k-points): 14 s on 16 vCPUs (AMD EPYC).", "r²SCAN single point with independent-particle optics (12 atoms, 100 k-points, 108 bands, k·p interpolation between the k-points): 96 s on 4 vCPUs (Intel Xeon).", "r²SCAN single point with independent-particle optics (12 atoms, 100 k-points, 1 k-point for the optics, 36 empty bands): 27 s on 4 vCPUs (Intel Xeon).", "Together these used 12 vCPU-minutes."]}}